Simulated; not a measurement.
{"material": "amorphous SiO₂/largely crystalline HfO₂ with an oxide layer of B", "family": "dipole layers between amorphous silica and largely crystalline hafnia", "design": {"dopant": "B", "codopant": null, "share": 50}, "added_cations_1e14_per_cm2": {"B": 7.26}, "method": "Learned potentials made this structure. NEP89 quenched the two films, and PET-MAD relaxed them, and then, with every mass set to 25 u, melted the middle of the stack at 5000 K, held it at 3200 K for 4.5 ps, cooled it to 1400 K in 9 ps and then to 100 K, and relaxed it. r²SCAN at 500 eV (PAW, Γ point, dipole correction) then relaxed it for up to 12 steps, towards 0.12 eV/Å. Atoms tagged 0 stayed where the potentials put them, and those tagged 2 moved as one body. A threshold shift is the vacuum step of a blank, which is the same stack with a layer of HfO₂, less this stack's.", "check_against_measurements": "This method missed its check: for six elements, differences between mean shifts were 0.32 V off, where 0.25 was allowed and predicting no change gives 0.44. That supports a large change's direction, and not its size. The other quantities are unchecked. No measured shift was compared for B.", "limits": "There is no silicon channel, gate metal or fixed charge, and the layer was put at the interface by hand. The potentials have no explicit long-range electrostatics. PET-MAD's energies favour large dipoles more than r²SCAN's do, so it probably exaggerates differences between layers. The slab's free faces can set its gap.", "note": "This is one small glass. Its step scatters by about 0.8 V from glass to glass, so only the mean of many is a prediction. A state's shares are as the DFT code divides it among the atoms, and another division would give other shares.", "caution": "Some of these results are doubtful; see the notes after them.", "zero_of_the_shifts": "The blank only adds HfO₂ to HfO₂, which should shift nothing, yet its vacuum step lies 0.26 ± 0.05 V from that of the stack with no layer, for an unknown cause. So the zero of these shifts is unsure by about that much, and those from the blank were mostly more negative than the measured ones. This layer's mean shift is negative from the blank and positive from the stack with no layer, so the calculation doesn't show which way it moves a threshold.", "threshold_shift_of_all_cells_V": {"mean": -0.07, "standard_error": 0.08, "cells": 127, "mean_from_the_stack_with_no_layer": 0.189}, "r2SCAN": {"vacuum_step_hafnia_less_silica_eV": -1.414, "slab_gap_eV": 3.664, "highest_filled_state_shares": {"O": 0.95, "Si": 0.0, "Hf": 0.05, "B": 0.0}, "lowest_empty_state_shares": {"O": 0.37, "Si": 0.0, "Hf": 0.61, "B": 0.02}, "threshold_shift_V": -0.212, "largest_force_left_eV_per_angstrom": 0.067, "dopants": {"B": {"effective_coordination_number": 2.98, "oxygen_bond_angstrom": 1.368, "share_of_its_oxygens_on_Si": 0.2, "share_of_its_oxygens_on_Hf": 0.6}}, "Si_O_Si_bridges": 46, "oxygens_on_one_Si": 4, "O_O_bonds": 0}, "structure_from_the_learned_potentials": {"cell_angstrom": [10.5, 10.5, 29.0], "elements": "O Si O O O O O O O O O O O Si Si Si O O Si Si O O O O Si Si O Si Si O Si O Si O O O O Si O Si Si O O O Si O O O O O Si O O O O O O O Si O Si O Si O O Si Si Si Si O O O O Hf O O O Hf O O O Hf O O Hf O O Hf Hf O O Hf O O O O Hf O O O O Hf Hf O Hf O Hf Hf O Hf O O O Hf O O Hf O O Hf O O O Hf Hf O Hf O O O O Hf Hf O O Hf O O O O O Hf O O B O O O O B O O O O O B O O B B B B O B", "tags": "10011000111011110011001000001110011011000111110101101001111000011100110012112122211122112221111112212122222121121222112122112111221221122111222111111111111111111111", "positions_angstrom": [[8.137, 7.986, 12.441], [8.002, 7.991, 6.244], [7.133, 3.147, 7.615], [7.788, 6.583, 9.701], [2.16, 6.176, 11.031], [8.863, 3.274, 5.707], [6.727, 7.056, 5.857], [1.797, 2.548, 8.694], [0.178, 7.405, 12.144], [2.913, 2.889, 15.554], [4.93, 5.916, 10.282], [3.029, 1.208, 6.78], [10.005, 9.975, 12.314], [5.421, 0.528, 11.799], [10.097, 3.35, 11.906], [3.102, 6.831, 14.16], [7.755, 9.486, 5.582], [6.931, 1.698, 5.358], [4.327, 3.191, 11.852], [3.267, 9.376, 12.328], [6.109, 5.636, 7.99], [7.339, 0.576, 7.718], [10.449, 3.395, 10.339], [2.779, 5.827, 8.595], [5.842, 5.8, 6.403], [6.678, 1.872, 8.485], [9.803, 2.257, 8.162], [6.895, 0.259, 6.159], [4.762, 9.173, 9.714], [1.889, 5.938, 13.623], [1.073, 6.061, 12.24], [10.271, 7.116, 8.375], [10.006, 3.238, 6.844], [2.06, 10.457, 12.241], [3.768, 3.199, 13.383], [5.298, 10.439, 6.162], [5.897, 3.674, 11.8], [7.12, 2.628, 11.557], [10.113, 4.796, 7.29], [2.876, 5.554, 6.996], [8.895, 7.682, 9.033], [7.172, 2.188, 9.988], [8.494, 3.229, 12.115], [5.779, 10.196, 10.459], [9.541, 8.506, 11.811], [0.325, 2.022, 12.543], [8.03, 8.326, 7.828], [3.397, 3.998, 10.803], [1.516, 6.285, 6.411], [4.657, 10.066, 12.851], [0.61, 0.564, 11.848], [4.183, 9.732, 8.327], [6.751, 1.247, 12.371], [0.881, 2.665, 6.195], [4.234, 6.1, 6.272], [9.321, 8.665, 10.217], [2.933, 8.262, 13.427], [3.596, 8.816, 10.813], [3.336, 5.496, 10.13], [3.01, 3.944, 6.802], [10.464, 6.344, 6.951], [6.355, 4.455, 5.587], [4.367, 0.51, 7.365], [0.091, 4.786, 12.402], [0.478, 0.826, 10.231], [6.174, 6.487, 9.356], [2.219, 2.569, 7.114], [7.271, 3.165, 6.002], [0.378, 2.196, 9.368], [5.678, 7.992, 9.18], [9.401, 7.14, 5.945], [5.075, 1.674, 8.268], [7.485, 7.403, 19.848], [9.2, 10.189, 23.214], [3.915, 4.988, 19.487], [5.663, 10.156, 18.642], [5.699, 8.726, 21.821], [9.028, 5.278, 19.816], [2.2, 0.949, 21.634], [2.2, 3.474, 21.823], [7.45, 0.983, 23.59], [5.582, 6.194, 19.439], [9.09, 9.954, 19.057], [0.583, 4.755, 19.662], [7.449, 7.607, 22.111], [3.948, 6.233, 23.582], [2.878, 6.914, 15.758], [2.38, 1.433, 19.345], [2.2, 10.191, 23.216], [3.951, 9.041, 23.642], [9.198, 0.943, 21.631], [3.998, 8.932, 18.287], [7.317, 2.044, 19.996], [9.138, 3.944, 16.111], [6.313, 4.879, 14.69], [5.644, 7.659, 18.0], [0.337, 8.881, 18.471], [3.95, 0.983, 23.586], [2.2, 8.724, 21.823], [3.731, 1.632, 17.493], [5.7, 6.2, 21.629], [2.144, 5.989, 19.515], [3.949, 2.358, 22.115], [9.199, 3.469, 21.826], [5.7, 4.942, 23.211], [7.446, 3.793, 23.641], [3.948, 7.61, 22.113], [0.006, 3.886, 17.504], [7.448, 9.041, 23.638], [7.189, 4.347, 16.346], [9.07, 3.496, 18.852], [0.451, 3.79, 23.641], [7.071, 4.721, 19.969], [5.7, 10.192, 23.214], [9.201, 8.72, 21.823], [0.447, 6.231, 23.591], [9.145, 1.474, 19.415], [2.266, 9.975, 19.016], [9.203, 6.193, 21.63], [5.411, 0.701, 16.591], [2.194, 6.198, 21.632], [3.95, 3.792, 23.64], [1.664, 5.4, 17.277], [7.258, 8.887, 18.404], [0.449, 7.604, 22.116], [4.157, 9.666, 16.504], [5.825, 3.156, 19.159], [1.752, 2.679, 17.657], [0.45, 9.04, 23.642], [7.449, 6.234, 23.582], [4.926, 1.764, 14.966], [2.199, 4.942, 23.214], [7.448, 2.356, 22.116], [0.547, 7.523, 19.965], [7.147, 9.943, 16.506], [0.45, 2.355, 22.115], [5.699, 3.475, 21.82], [8.084, 8.994, 14.52], [3.904, 7.518, 19.943], [0.522, 1.935, 19.992], [5.702, 0.949, 21.634], [9.2, 4.941, 23.214], [0.447, 0.981, 23.586], [6.449, 2.409, 17.358], [10.023, 0.538, 16.64], [9.585, 5.87, 17.952], [9.1, 8.071, 17.432], [4.339, 1.653, 11.345], [9.176, 0.261, 15.591], [8.151, 9.874, 15.53], [4.068, 2.28, 19.971], [7.755, 6.313, 16.528], [5.891, 4.81, 17.859], [4.52, 6.156, 13.847], [2.136, 7.586, 17.865], [2.183, 6.578, 16.856], [0.511, 10.164, 16.949], [9.82, 1.643, 17.438], [7.593, 8.026, 13.692], [2.83, 2.426, 16.828], [5.845, 6.054, 14.185], [8.805, 6.733, 17.209], [6.615, 7.171, 14.04], [3.916, 2.602, 14.608]]}, "structure_after_r2SCAN": {"cell_angstrom": [10.5, 10.5, 29.0], "elements": "O Si O O O O O O O O O O O Si Si Si O O Si Si O O O O Si Si O Si Si O Si O Si O O O O Si O Si Si O O O Si O O O O O Si O O O O O O O Si O Si O Si O O Si Si Si Si O O O O Hf O O O Hf O O O Hf O O Hf O O Hf Hf O O Hf O O O O Hf O O O O Hf Hf O Hf O Hf Hf O Hf O O O Hf O O Hf O O Hf O O O Hf Hf O Hf O O O O Hf Hf O O Hf O O O O O Hf O O B O O O O B O O O O O B O O B B B B O B", "tags": "10011000111011110011001000001110011011000111110101101001111000011100110012112122211122112221111112212122222121121222112122112111221221122111222111111111111111111111", "positions_angstrom": [[8.241, 8.153, 12.612], [8.002, 7.991, 6.244], [7.133, 3.147, 7.615], [7.803, 6.576, 9.698], [2.269, 6.128, 11.128], [8.863, 3.274, 5.707], [6.727, 7.056, 5.857], [1.797, 2.548, 8.694], [0.178, 7.336, 12.082], [2.982, 3.528, 15.401], [4.942, 6.003, 10.283], [3.029, 1.208, 6.78], [10.183, 9.942, 12.312], [5.499, 0.602, 11.772], [10.161, 3.396, 11.911], [3.125, 7.15, 14.12], [7.755, 9.486, 5.582], [6.931, 1.698, 5.358], [4.398, 3.302, 11.716], [3.303, 9.546, 12.234], [6.109, 5.636, 7.99], [7.339, 0.576, 7.718], [10.515, 3.458, 10.342], [2.779, 5.827, 8.595], [5.842, 5.8, 6.403], [6.678, 1.872, 8.485], [9.803, 2.257, 8.162], [6.895, 0.259, 6.159], [4.826, 9.212, 9.697], [1.934, 6.144, 13.737], [1.158, 6.076, 12.315], [10.271, 7.116, 8.375], [10.006, 3.238, 6.844], [2.176, 10.686, 12.086], [3.715, 3.561, 13.167], [5.298, 10.439, 6.162], [5.972, 3.759, 11.728], [7.186, 2.698, 11.521], [10.113, 4.796, 7.29], [2.876, 5.554, 6.996], [8.895, 7.682, 9.033], [7.211, 2.206, 9.969], [8.55, 3.325, 12.068], [5.837, 10.254, 10.432], [9.61, 8.514, 11.823], [0.322, 2.042, 12.54], [8.03, 8.326, 7.828], [3.505, 3.972, 10.556], [1.516, 6.285, 6.411], [4.707, 10.155, 12.81], [0.652, 0.622, 11.808], [4.183, 9.732, 8.327], [6.828, 1.321, 12.351], [0.881, 2.665, 6.195], [4.234, 6.1, 6.272], [9.298, 8.657, 10.24], [2.785, 8.481, 13.29], [3.653, 8.88, 10.78], [3.375, 5.525, 10.099], [3.01, 3.944, 6.802], [10.464, 6.344, 6.951], [6.355, 4.455, 5.587], [4.367, 0.51, 7.365], [0.256, 4.749, 12.51], [0.41, 0.864, 10.212], [6.194, 6.513, 9.343], [2.219, 2.569, 7.114], [7.271, 3.165, 6.002], [0.373, 2.237, 9.363], [5.744, 8.035, 9.163], [9.401, 7.14, 5.945], [5.075, 1.674, 8.268], [7.564, 8.331, 19.764], [9.312, 11.134, 23.113], [4.034, 5.881, 19.445], [5.763, 10.995, 18.53], [5.812, 9.67, 21.72], [9.19, 6.104, 19.757], [2.312, 1.893, 21.533], [2.313, 4.419, 21.721], [7.562, 1.927, 23.489], [5.709, 7.056, 19.346], [9.194, 10.798, 18.969], [0.707, 5.619, 19.679], [7.561, 8.552, 22.01], [4.06, 7.178, 23.481], [3.034, 7.508, 15.687], [2.479, 2.283, 19.257], [2.312, 11.136, 23.114], [4.063, 9.986, 23.541], [9.31, 1.888, 21.53], [4.079, 9.764, 18.186], [7.443, 2.959, 19.904], [9.321, 4.819, 15.993], [6.495, 5.536, 14.665], [5.734, 8.496, 17.887], [0.385, 9.754, 18.377], [4.062, 1.928, 23.484], [2.312, 9.668, 21.722], [3.871, 2.464, 17.414], [5.813, 7.144, 21.528], [2.264, 6.858, 19.459], [4.062, 3.303, 22.014], [9.312, 4.414, 21.725], [5.812, 5.887, 23.11], [7.559, 4.738, 23.54], [4.06, 8.554, 22.011], [0.149, 4.72, 17.378], [7.561, 9.986, 23.536], [7.355, 5.097, 16.339], [9.195, 4.354, 18.707], [0.563, 4.735, 23.54], [7.208, 5.617, 19.863], [5.813, 11.137, 23.113], [9.314, 9.665, 21.722], [0.559, 7.176, 23.49], [9.235, 2.339, 19.28], [2.374, 10.835, 18.91], [9.315, 7.137, 21.529], [5.533, 1.487, 16.504], [2.306, 7.142, 21.531], [4.063, 4.737, 23.539], [1.79, 6.149, 17.26], [7.337, 9.715, 18.275], [0.562, 8.548, 22.015], [4.247, 10.496, 16.407], [5.911, 4.011, 19.074], [1.829, 3.424, 17.508], [0.563, 9.985, 23.541], [7.561, 7.179, 23.481], [5.03, 2.438, 14.835], [2.312, 5.886, 23.113], [7.561, 3.3, 22.015], [0.688, 8.434, 19.867], [7.248, 10.73, 16.36], [0.562, 3.3, 22.014], [5.812, 4.42, 21.719], [8.119, 9.635, 14.415], [4.026, 8.413, 19.861], [0.61, 2.796, 19.856], [5.815, 1.894, 21.532], [9.312, 5.885, 23.113], [0.56, 1.925, 23.485], [6.578, 3.222, 17.282], [10.078, 1.308, 16.488], [9.778, 6.74, 17.905], [9.204, 8.904, 17.317], [4.43, 1.735, 11.34], [9.297, 0.922, 15.412], [8.236, 10.571, 15.376], [4.149, 3.18, 19.875], [7.866, 7.079, 16.559], [5.972, 5.624, 17.784], [4.576, 6.56, 13.791], [2.31, 8.354, 17.755], [2.338, 7.303, 16.811], [0.615, 11.006, 16.852], [9.789, 2.415, 17.262], [7.611, 8.546, 13.761], [2.923, 3.154, 16.703], [5.888, 6.658, 14.187], [8.938, 7.551, 17.169], [6.493, 7.886, 14.154], [3.95, 3.163, 14.454]]}, "notes_on_the_results": {"known_limit": "The melt's height was fixed by an assumed volume for each oxide, mostly near its crystal's, so the added thickness largely repeats that input, and says little about which volumes suit a glass. Also, the blank's own HfO₂ opens about two Si–O–Si bridges a cell, and leaves about four more oxygens on one Si, so a gain in bridges against the blank needn't mean that a layer makes any. "}, "run_times": ["melt and quench of 2 cells with the learned potential PET-MAD, 64 runs (164 atoms): 2,351 to 4,803 s each on 4 vCPUs (AMD EPYC, Intel Xeon).", "r²SCAN relaxation, 128 runs (164 atoms): 96 to 655 s each on 16 vCPUs (AMD EPYC, Intel Xeon).", "HSE06 single point, 4 runs (164 atoms): 414 to 902 s each on 16 vCPUs (AMD EPYC, Intel Xeon)."]}